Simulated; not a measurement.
{"formula": "CaSe", "space_group": "Fm-3m", "property": "relaxed structure and ground state", "method": {"name": "AM05", "program": "VASP 6.6.1", "in_general": "The crystal is relaxed with density functional theory in VASP, a plane-wave PAW code, using AM05, a GGA functional, with spin. DFT starts from a learned potential's guess (PET-MAD or PET-OMat) where that lies near the starting structure, and from the starting structure too where the guess goes far. A few collinear magnetic orders are tried wherever a moment survives, and the relaxation keeps the starting symmetry unless such an order lowers it. All this is at 0 K, for perfectly ordered crystals, without zero-point energy, spin–orbit coupling, a Hubbard U or long-range dispersion forces. VASP gives the energies, forces and stresses, and our own optimiser moves the atoms and the cell, with the stress corrected for the finite cutoff."}, "structure": {"cell": {"a": 5.889}, "sites": [["Ca", "4a", 0, 0, 0], ["Se", "4b", 0.5, 0.5, 0.5]], "relaxed_in": "AM05", "starting_structure": "a measured one from the Crystallography Open Database", "before_relaxation": {"space_group": "Fm-3m", "cell": {"a": 5.91}, "sites": [["Ca", "4a", 0, 0, 0], ["Se", "4b", 0.5, 0.5, 0.5]]}}, "values": {"volume_Å3_per_atom": 25.53, "density_g_per_cm3": 3.87, "formation_energy_eV_per_atom": -2.006, "band_gap_eV": 1.94, "least_direct_gap_eV": 2.9, "magnetic_order": "none"}, "measured": ["Measured at an unlisted temperature: a = 5.910 Å (Wyckoff, Crystal Structures, volume 1, 1963; COD 9008607). That cell is probably in the old kX units, and so may be 0.2% too short. The relaxed volume is 1.1% smaller."], "notes_on_the_results": {"notes": ["Relaxed CaSe: space group Fm-3m, 2 atoms in the primitive cell, 25.53 Å³ per atom, 3.87 g/cm³", "Neighbours: Ca has 6 Se at 2.94 Å [CaSe₆ octahedron]. Se has 6 Ca at 2.94 Å.", "Formation energy: −2.006 eV per atom, from fcc Ca (space group Fm-3m) and trigonal Se (space group P3_121).", "Magnetism: no moments survive from a start with parallel spins.", "Band gap (AM05): 1.94 eV, indirect, from Γ to X. The least direct gap is 2.90 eV, at X."]}, "run_times": {"this_calculation": ["The learned potential PET-MAD, first guess at the structure, which DFT may not use (2 atoms): 12 s on 4 vCPUs (Intel Xeon).", "VASP, AM05 single point, 2 runs (2 atoms): 6 s (5×5×5 k-mesh, spin-polarised, light settings) and 9 s (7×7×7 k-mesh) on 16 vCPUs (AMD EPYC).", "The learned potential PET-OMat, finite-difference Hessian to precondition DFT's relaxation (2 atoms): 8 s on 4 vCPUs (AMD EPYC).", "VASP, AM05 relaxation (2 atoms, 5×5×5 k-mesh, 3 steps): 15 s on 16 vCPUs (AMD EPYC).", "VASP, AM05 single point with band energies (2 atoms, 6×6×6 k-mesh, bands at 52 k-points): 21 s on 16 vCPUs (AMD EPYC).", "Together these used 15 vCPU-minutes."]}}